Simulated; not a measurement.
{"formula": "Cu4PtO5", "space_group": "P2/m", "property": "band gap and magnetic moments under pressure", "method": {"name": "r²SCAN, from cells of slightly less and more volume with the shape and atoms relaxed, at 0 K", "program": "dft", "known_error": "In our tests of r²SCAN on nine mostly stiff crystals without moments, the gap's dE/d ln V was on average 1.0 eV from the measured one and its dE/dP 7 meV per GPa, though a soft crystal's error per GPa can be many times that, and those tests say nothing of a magnet's slopes."}, "notes": ["The slopes leave out spin–orbit coupling, which can change them.", "The remaining notes are on the crystal's structure and ground state.", "r²SCAN binds monovalent Cu in oxides too weakly against divalent Cu and the metal, by about 0.1 eV for each Cu atom in our test against measurement. So it makes Cu₂O unstable against CuO and Cu, though the real one is stable.", "r²SCAN can choose the wrong magnetic order, or give one to a crystal that really has none."], "caution": "Some of these results are doubtful; see the notes after them.", "values": {"gap_slope_with_pressure_meV_per_GPa": 0.5, "gap_slope_with_log_volume_eV": -0.08, "least_direct_gap_slope_with_log_volume_eV": -0.43, "log_moment_slope_with_log_volume": 0.11, "hydrostatic_bulk_modulus_GPa": 166}, "structure": {"cell": {"a": 4.172, "b": 5.17, "c": 10.552, "beta": 100.32}, "sites": [["Cu", "1a", 0, 0, 0], ["Cu", "1e", 0.5, 0.5, 0], ["Cu", "2m", 0.2013, 0, 0.3955], ["Cu", "2m", 0.4096, 0, 0.8063], ["Cu", "2n", 0.0673, 0.5, 0.1992], ["Pt", "2n", 0.3081, 0.5, 0.6063], ["O", "2k", 0, 0.2434, 0.5], ["O", "4o", 0.2067, 0.2486, 0.9045], ["O", "4o", 0.3814, 0.249, 0.29]], "relaxed_in": "r²SCAN", "starting_structure": "a calculated one from the Materials Project"}, "ground_state": {"method": "r²SCAN", "program": "dft", "energy_above_hull_meV_per_atom": 17, "band_gap_eV": 0.38, "band_gap_with_spin_orbit_eV": 0.34, "magnetic_order": "antiferromagnetic"}, "notes_on_the_results": {"notes": ["With 1% less and more volume (steps of 0.01 in ln V), and the shape and atoms relaxed, in the same magnetic order, the pressure changes by +1.69 and −1.62 GPa, which is a bulk modulus of 166 GPa. Each 1% of volume changes a by 0.41%, b by 0.11% and c by 0.48%, and the angles too.", "The r²SCAN gap changes by +1 meV when squeezed and by −1 meV when stretched, so dE/d ln V is −0.08 eV and dE/dP is 0.5 meV per GPa.", "The least direct gap changes by +4 meV when squeezed and by −4 meV when stretched, so its dE/d ln V is −0.43 eV and its dE/dP is 2.6 meV per GPa.", "The integral of the spin density's size, which is 0.32 μB per atom, changes by −0.12% when squeezed and by +0.11% when stretched, so d ln m/d ln V is 0.11.", "A slope of under 1 eV in the volume is within the method's error, so even its sign is unsure.", "The remaining notes are on the crystal's structure and ground state.", "In its magnetic order, a distortion shifts atoms by up to 0.03 Å, which is averaged out in the structure that is given.", "The ground state's band edges weren't searched for again with spin–orbit coupling, so its gap with that may be too wide.", "Without a U, the gap in r²SCAN of a compound with moments on an open d shell can be several times too narrow."]}, "run_times": {"this_property": ["r²SCAN relaxation in a fixed cell, 7 runs (40 atoms, 105 k-points, spin-polarised): from 60 s (1 step) to 2.5 min (5 steps) on 16 vCPUs (AMD EPYC), summing to 13 min.", "r²SCAN single point with band energies, 3 runs (40 atoms, 105 k-points, bands at 35 k-points, spin-polarised): 89 to 94 s each on 16 vCPUs (AMD EPYC), summing to 4.6 min.", "Together these used 4.7 vCPU-hours."]}}